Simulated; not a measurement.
{"formula": "La2PI2", "space_group": "P-3m1", "property": "electric field gradients and quadrupole couplings", "method": {"name": "r²SCAN+rVV10", "program": "dft", "known_error": "In our tests on 74 crystals, 83 quadrupole couplings of various elements lay typically 10% from the measured ones, and within 25% four times in five, though small ones can be far off."}, "notes": ["The gradients are for atoms at rest. Vzz is the tensor's principal value of largest size. A coupling is the size of eQVzz/h, for the isotope's tabulated quadrupole moment Q (Stone, IAEA, INDC(NDS)-0833, 2021).", "Spin–orbit coupling is left out, which can move the gradients at and beside I. In our tests it moved some heavy elements' by next to nothing, and Bi's in Bi₂Se₃ by over half."], "caution": "Some of these results are doubtful; see the notes after them.", "structure": {"cell": {"a": 4.321, "c": 10.914}, "sites": [["La", "2d", "1/3", "2/3", 0.1479], ["P", "1a", 0, 0, 0], ["I", "2d", "1/3", "2/3", 0.6569]], "relaxed_in": "r²SCAN+rVV10", "starting_structure": "a calculated one from the Materials Project"}, "values": {"sites": {"La": {"Vzz_1e21_V_per_m2": -0.79, "asymmetry": 0.0, "isotope": "139La", "quadrupole_coupling_size_MHz": 3.94, "highest_NQR_line_MHz": 0.844}, "P": {"Vzz_1e21_V_per_m2": 0.46, "asymmetry": 0.0}, "I": {"Vzz_1e21_V_per_m2": 2.88, "asymmetry": 0.0, "Vzz_axis": "along c", "isotope": "127I", "quadrupole_coupling_size_MHz": 47.9, "highest_NQR_line_MHz": 14.4}}}, "ground_state": {"method": "r²SCAN+rVV10", "program": "dft", "energy_above_hull_meV_per_atom": 0, "magnetic_order": "none"}, "notes_on_the_results": {"notes": ["By Löwdin's projections, I's p orbital along the axis of Vzz holds 1.75 electrons, and the two across it 1.76 each on average. These counts move charge from anions to cations, so they compare only between sites with like neighbours, and to about 0.03 electron. In our tests an imbalance of under 0.2 electron followed the gradient poorly.", "At La and P, a coarser mesh of k-points may change the gradient by up to a quarter, or by 0.04 × 10²¹ V/m² where it is small."]}, "run_times": {"this_property": ["r²SCAN+rVV10 single point with electric field gradients (5 atoms, 2,888 k-points): 7 s on 16 vCPUs (AMD EPYC).", "r²SCAN+rVV10 single point with electric field gradients (5 atoms, 1,125 k-points): 17 s on 4 vCPUs (AMD EPYC).", "r²SCAN+rVV10 single point (5 atoms, 576 k-points): 11 s on 4 vCPUs (AMD EPYC).", "Together these used 3.7 vCPU-minutes."]}}